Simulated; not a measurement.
{"series": "XPS lines: the O vacancy in a stack of Al₂O₃ on Si(001), by its depth at interface 1, the upper (001) face of Si under Al₂O₃", "what_changes": "its depth. The atom with the hole differs too, as each member says", "about": "These values are gathered from the members' own records, and the series may have further members that aren't given here. A pair of members is compared in the methods that have both. The methods disagree on it if two put it in opposite orders, each by more than any stated margin, and it's otherwise too close to tell if one is within that margin. Signs are counted likewise. A percentage is null where the mean size is within the margin. Agreement between methods doesn't show that they're right.", "quantities": [{"quantity": "the change that the defect makes in an atom's Al 2p binding energy, in eV, with the defect in charge 0", "methods_and_checks": ["XPS binding energies by ΔSCF in VASP 6.6.1, with plane waves to 420 eV and PAW potentials, in the screened hybrid HSE06, the meta-GGA r²SCAN and the GGA PBEsol, each self-consistent. A binding energy is the total energy with one core electron taken from one atom, less the ground state's, with the atoms held. The valence electrons relax about the hole. The hole is spherical and has no spin, and the other core electrons are frozen, so there are no multiplets, spin–orbit splittings, satellites or widths. The structures were relaxed beforehand in our DFT code's HSE06. The runs have the one k-point (¼, ¼, ¼). The electron leaves the cell, and the hole's periodic images are removed by this study's own solution of Komsa and Pasquarello's model, with the layers' calculated optical permittivities. That leaves a lone hole at its nearest interface, with the thick layer on each side going on for ever, and with any layer of under 8.5 Å between them as it is. No layer has free carriers. The defect has the lowest form that a search found near its site, from starts that were built by rule or proposed by learned potentials. It's named as it was built, and its bonds show what it became. Only a few of the added and near atoms have a hole. Most near ones were picked for a bond to an added atom or for the largest change of their potential in our DFT code, so they aren't typical. Each charge has the spin that a search for lower electronic states found in our DFT code, and keeps it with the hole. Of the charges that stayed at the defect, those given are up to three that HSE06 has lowest as the Fermi level crosses the gap of Si, with the one at its top, and the neutral one of a bare O vacancy. None under −4 was tried, and those over +4 only for some impurities and added protons. The defect's own images are removed by that model too, with static permittivities, and its cell is lined up with the clean stack at the far atoms. Each binding energy is calculated as a difference from the same line in a gas, and put on an absolute scale by the measured Al 2p at 79.33 eV in Al(C₅H₇O₂)₃ (as given in Schaaf, Lawrence Berkeley Laboratory preprint LBL-4176, 1975, on an old scale that is probably about 0.2 eV low). A shift uses no measured value. The valence edge of Si is its bulk's, at the layer's middle in the clean stack, in each functional's own bands, and a crystal's includes spin–orbit coupling. Its distance from this cell's last filled level is our DFT code's, with r²SCAN's for PBEsol. A measurement from the Fermi level is higher by that level's height over the edge. Against measurements, this study's HSE06 values (r²SCAN's at metals) were off on average by 0.32 eV (28.4%) in 55 shifts of atoms at interfaces or defects (with the right sign in 50 of the 51 of 0.3 eV or more), 0.33 eV (12.1%) in 16 shifts between layers (with the right sign in 16 of the 16 of 0.3 eV or more) and 0.42 eV (42% of a typical shift of 1 eV) in 38 lines counted from another element's or from a metal's Fermi level. Our marks are 25% with nine right signs in ten for each of the first two groups, and 0.5 eV for the third. By those, the first misses. Without GeO₂'s values, whose miss led us to change Ge's PAW file, the first group was 0.29 eV (26.6%) off, and the first misses. 49 more measured values have no calculated one. A measured peak's assignment to a bonding is itself often inferred, and some were measured on another shell, as Ga's and Ge's 3d. As a test of the frozen core, HSE06's shifts between gas molecules were set against all-electron ΔSCF in PySCF: Al 2p was, on average over 2 shifts, 0.15 eV (12%) off. Each value is one atom's, in one small model, and atoms of one bonding differ by a few tenths of an eV in a glass. The core is frozen but for the hole."], "members": [{"member": "a vacancy of O (built at O107), 0.2 Å into the amorphous Al₂O₃ from interface 1: Al202, 1.9 Å from the defect's centre, with bonds to five O", "note": "With the defect in charge 0, 6 bonds beyond the defect's own atoms have formed or broken, so the changes include a rearrangement of the stack.", "HSE06": -0.1, "r²SCAN": -0.08, "PBEsol": -0.09}, {"member": "a vacancy of O (built at O213), 2.8 Å into the amorphous Al₂O₃ from interface 1: Al197, 1.6 Å from the defect's centre, with bonds to four O and one Al", "HSE06": -0.41, "PBEsol": -0.35}, {"member": "a vacancy of O (built at O149), 4.3 Å into the amorphous Al₂O₃ from interface 1: Al219, 1.5 Å from the defect's centre, with bonds to three O and one Al", "HSE06": -0.69, "r²SCAN": -0.74, "PBEsol": -0.62}, {"member": "a vacancy of O (built at O149), 4.3 Å into the amorphous Al₂O₃ from interface 1: Al224, 1.8 Å from the defect's centre, with bonds to five O", "HSE06": -0.13, "r²SCAN": -0.19, "PBEsol": -0.14}, {"member": "a vacancy of O (built at O243), 6.7 Å into the amorphous Al₂O₃ from interface 1: Al192, 1.6 Å from the defect's centre, with bonds to three O and one Al", "note": "With the defect in charge 0, 5 bonds beyond the defect's own atoms have formed or broken, so the changes include a rearrangement of the stack."}, {"member": "a vacancy of O (built at O243), 6.7 Å into the amorphous Al₂O₃ from interface 1: Al241, 1.6 Å from the defect's centre, with bonds to three O and one Al", "note": "With the defect in charge 0, 5 bonds beyond the defect's own atoms have formed or broken, so the changes include a rearrangement of the stack."}]}, {"quantity": "the change that the defect makes in an atom's O 1s binding energy, in eV, with the defect in charge 0", "methods_and_checks": ["XPS binding energies by ΔSCF in VASP 6.6.1, with plane waves to 420 eV and PAW potentials, in the screened hybrid HSE06, the meta-GGA r²SCAN and the GGA PBEsol, each self-consistent. A binding energy is the total energy with one core electron taken from one atom, less the ground state's, with the atoms held. The valence electrons relax about the hole. The hole is spherical and has no spin, and the other core electrons are frozen, so there are no multiplets, spin–orbit splittings, satellites or widths. The structures were relaxed beforehand in our DFT code's HSE06. The runs have the one k-point (¼, ¼, ¼). The electron leaves the cell, and the hole's periodic images are removed by this study's own solution of Komsa and Pasquarello's model, with the layers' calculated optical permittivities. That leaves a lone hole at its nearest interface, with the thick layer on each side going on for ever, and with any layer of under 8.5 Å between them as it is. No layer has free carriers. The defect has the lowest form that a search found near its site, from starts that were built by rule or proposed by learned potentials. It's named as it was built, and its bonds show what it became. Only a few of the added and near atoms have a hole. Most near ones were picked for a bond to an added atom or for the largest change of their potential in our DFT code, so they aren't typical. Each charge has the spin that a search for lower electronic states found in our DFT code, and keeps it with the hole. Of the charges that stayed at the defect, those given are up to three that HSE06 has lowest as the Fermi level crosses the gap of Si, with the one at its top, and the neutral one of a bare O vacancy. None under −4 was tried, and those over +4 only for some impurities and added protons. The defect's own images are removed by that model too, with static permittivities, and its cell is lined up with the clean stack at the far atoms. Each binding energy is calculated as a difference from the same line in a gas, and put on an absolute scale by the measured O 1s at 539.9 eV in H₂O (as given in Huang, J. Chem. Theory Comput., 20, 7990, 2024). A shift uses no measured value. The valence edge of Si is its bulk's, at the layer's middle in the clean stack, in each functional's own bands, and a crystal's includes spin–orbit coupling. Its distance from this cell's last filled level is our DFT code's, with r²SCAN's for PBEsol. A measurement from the Fermi level is higher by that level's height over the edge. Against measurements, this study's HSE06 values (r²SCAN's at metals) were off on average by 0.32 eV (28.4%) in 55 shifts of atoms at interfaces or defects (with the right sign in 50 of the 51 of 0.3 eV or more), 0.33 eV (12.1%) in 16 shifts between layers (with the right sign in 16 of the 16 of 0.3 eV or more) and 0.42 eV (42% of a typical shift of 1 eV) in 38 lines counted from another element's or from a metal's Fermi level. Our marks are 25% with nine right signs in ten for each of the first two groups, and 0.5 eV for the third. By those, the first misses. Without GeO₂'s values, whose miss led us to change Ge's PAW file, the first group was 0.29 eV (26.6%) off, and the first misses. 49 more measured values have no calculated one. A measured peak's assignment to a bonding is itself often inferred, and some were measured on another shell, as Ga's and Ge's 3d. Of the shifts in the first two groups, O's 12 were 0.50 eV (32.1%) off. As a test of the frozen core, HSE06's shifts between gas molecules were set against all-electron ΔSCF in PySCF: O 1s was, on average over 15 shifts, 0.02 eV (1%) off. Each value is one atom's, in one small model, and atoms of one bonding differ by a few tenths of an eV in a glass. The core is frozen but for the hole."], "members": [{"member": "a vacancy of O (built at O107), 0.2 Å into the amorphous Al₂O₃ from interface 1: O112, 1.8 Å from the defect's centre, with bonds to two Al and one Si", "note": "With the defect in charge 0, 6 bonds beyond the defect's own atoms have formed or broken, so the changes include a rearrangement of the stack.", "r²SCAN": -0.5}, {"member": "a vacancy of O (built at O107), 0.2 Å into the amorphous Al₂O₃ from interface 1: O113, 1.8 Å from the defect's centre, with bonds to two Al and one Si", "note": "With the defect in charge 0, 6 bonds beyond the defect's own atoms have formed or broken, so the changes include a rearrangement of the stack.", "r²SCAN": 0.9}, {"member": "a vacancy of O (built at O213), 2.8 Å into the amorphous Al₂O₃ from interface 1: O105, 3.5 Å from the defect's centre, with bonds to two Si", "HSE06": -0.08, "r²SCAN": -0.08, "PBEsol": -0.08}, {"member": "a vacancy of O (built at O213), 2.8 Å into the amorphous Al₂O₃ from interface 1: O248, 2.3 Å from the defect's centre, with bonds to three Al", "HSE06": 0.23, "r²SCAN": 0.22, "PBEsol": 0.2}, {"member": "a vacancy of O (built at O149), 4.3 Å into the amorphous Al₂O₃ from interface 1: O166, 2.5 Å from the defect's centre, with bonds to three Al", "HSE06": 0.05, "r²SCAN": 0.05, "PBEsol": 0.05}, {"member": "a vacancy of O (built at O149), 4.3 Å into the amorphous Al₂O₃ from interface 1: O248, 5.1 Å from the defect's centre, with bonds to three Al", "HSE06": 0.01, "r²SCAN": 0.01, "PBEsol": 0.01}, {"member": "a vacancy of O (built at O243), 6.7 Å into the amorphous Al₂O₃ from interface 1: O135, 6.1 Å from the defect's centre, with bonds to two Al", "note": "With the defect in charge 0, 5 bonds beyond the defect's own atoms have formed or broken, so the changes include a rearrangement of the stack.", "HSE06": -0.08, "r²SCAN": -0.08, "PBEsol": -0.07}, {"member": "a vacancy of O (built at O243), 6.7 Å into the amorphous Al₂O₃ from interface 1: O242, 2.4 Å from the defect's centre, with bonds to three Al", "note": "With the defect in charge 0, 5 bonds beyond the defect's own atoms have formed or broken, so the changes include a rearrangement of the stack."}]}, {"quantity": "the change that the defect makes in an atom's Al 2p binding energy, in eV, with the defect in charge +2", "methods_and_checks": ["XPS binding energies by ΔSCF in VASP 6.6.1, with plane waves to 420 eV and PAW potentials, in the screened hybrid HSE06, the meta-GGA r²SCAN and the GGA PBEsol, each self-consistent. A binding energy is the total energy with one core electron taken from one atom, less the ground state's, with the atoms held. The valence electrons relax about the hole. The hole is spherical and has no spin, and the other core electrons are frozen, so there are no multiplets, spin–orbit splittings, satellites or widths. The structures were relaxed beforehand in our DFT code's HSE06. The runs have the one k-point (¼, ¼, ¼). The electron leaves the cell, and the hole's periodic images are removed by this study's own solution of Komsa and Pasquarello's model, with the layers' calculated optical permittivities. That leaves a lone hole at its nearest interface, with the thick layer on each side going on for ever, and with any layer of under 8.5 Å between them as it is. No layer has free carriers. The defect has the lowest form that a search found near its site, from starts that were built by rule or proposed by learned potentials. It's named as it was built, and its bonds show what it became. Only a few of the added and near atoms have a hole. Most near ones were picked for a bond to an added atom or for the largest change of their potential in our DFT code, so they aren't typical. Each charge has the spin that a search for lower electronic states found in our DFT code, and keeps it with the hole. Of the charges that stayed at the defect, those given are up to three that HSE06 has lowest as the Fermi level crosses the gap of Si, with the one at its top, and the neutral one of a bare O vacancy. None under −4 was tried, and those over +4 only for some impurities and added protons. The defect's own images are removed by that model too, with static permittivities, and its cell is lined up with the clean stack at the far atoms. Each binding energy is calculated as a difference from the same line in a gas, and put on an absolute scale by the measured Al 2p at 79.33 eV in Al(C₅H₇O₂)₃ (as given in Schaaf, Lawrence Berkeley Laboratory preprint LBL-4176, 1975, on an old scale that is probably about 0.2 eV low). A shift uses no measured value. The valence edge of Si is its bulk's, at the layer's middle in the clean stack, in each functional's own bands, and a crystal's includes spin–orbit coupling. Its distance from this cell's last filled level is our DFT code's, with r²SCAN's for PBEsol. A measurement from the Fermi level is higher by that level's height over the edge. Against measurements, this study's HSE06 values (r²SCAN's at metals) were off on average by 0.32 eV (28.4%) in 55 shifts of atoms at interfaces or defects (with the right sign in 50 of the 51 of 0.3 eV or more), 0.33 eV (12.1%) in 16 shifts between layers (with the right sign in 16 of the 16 of 0.3 eV or more) and 0.42 eV (42% of a typical shift of 1 eV) in 38 lines counted from another element's or from a metal's Fermi level. Our marks are 25% with nine right signs in ten for each of the first two groups, and 0.5 eV for the third. By those, the first misses. Without GeO₂'s values, whose miss led us to change Ge's PAW file, the first group was 0.29 eV (26.6%) off, and the first misses. 49 more measured values have no calculated one. A measured peak's assignment to a bonding is itself often inferred, and some were measured on another shell, as Ga's and Ge's 3d. As a test of the frozen core, HSE06's shifts between gas molecules were set against all-electron ΔSCF in PySCF: Al 2p was, on average over 2 shifts, 0.15 eV (12%) off. Each value is one atom's, in one small model, and atoms of one bonding differ by a few tenths of an eV in a glass. The core is frozen but for the hole."], "members": [{"member": "a vacancy of O (built at O213), 2.8 Å into the amorphous Al₂O₃ from interface 1: Al197, 2.1 Å from the defect's centre, with bonds to five O", "note": "With the defect in charge +2, 4 bonds beyond the defect's own atoms have formed or broken, so the changes include a rearrangement of the stack.", "HSE06": 1.37, "r²SCAN": 1.33, "PBEsol": 1.21}, {"member": "a vacancy of O (built at O149), 4.3 Å into the amorphous Al₂O₃ from interface 1: Al219, 2.8 Å from the defect's centre, with bonds to four O", "note": "With the defect in charge +2, 18 bonds beyond the defect's own atoms have formed or broken, so the changes include a rearrangement of the stack; the far atoms' levels scatter by up to 0.16 eV about the model of its charge (16% of a shift of 1 eV), so the correction and line-up that all its values share are less sure.", "HSE06": 1.24, "r²SCAN": 1.23}, {"member": "a vacancy of O (built at O149), 4.3 Å into the amorphous Al₂O₃ from interface 1: Al224, 1.9 Å from the defect's centre, with bonds to five O", "note": "With the defect in charge +2, 18 bonds beyond the defect's own atoms have formed or broken, so the changes include a rearrangement of the stack; the far atoms' levels scatter by up to 0.16 eV about the model of its charge (16% of a shift of 1 eV), so the correction and line-up that all its values share are less sure.", "HSE06": 1.02, "r²SCAN": 0.99, "PBEsol": 0.95}, {"member": "a vacancy of O (built at O243), 6.7 Å into the amorphous Al₂O₃ from interface 1: Al241, 3.2 Å from the defect's centre, with bonds to four O", "note": "With the defect in charge +2, Al241 lies 1.4 Å from its own site in the clean stack; 7 bonds beyond the defect's own atoms have formed or broken, so the changes include a rearrangement of the stack."}]}, {"quantity": "the change that the defect makes in an atom's O 1s binding energy, in eV, with the defect in charge +2", "methods_and_checks": ["XPS binding energies by ΔSCF in VASP 6.6.1, with plane waves to 420 eV and PAW potentials, in the screened hybrid HSE06, the meta-GGA r²SCAN and the GGA PBEsol, each self-consistent. A binding energy is the total energy with one core electron taken from one atom, less the ground state's, with the atoms held. The valence electrons relax about the hole. The hole is spherical and has no spin, and the other core electrons are frozen, so there are no multiplets, spin–orbit splittings, satellites or widths. The structures were relaxed beforehand in our DFT code's HSE06. The runs have the one k-point (¼, ¼, ¼). The electron leaves the cell, and the hole's periodic images are removed by this study's own solution of Komsa and Pasquarello's model, with the layers' calculated optical permittivities. That leaves a lone hole at its nearest interface, with the thick layer on each side going on for ever, and with any layer of under 8.5 Å between them as it is. No layer has free carriers. The defect has the lowest form that a search found near its site, from starts that were built by rule or proposed by learned potentials. It's named as it was built, and its bonds show what it became. Only a few of the added and near atoms have a hole. Most near ones were picked for a bond to an added atom or for the largest change of their potential in our DFT code, so they aren't typical. Each charge has the spin that a search for lower electronic states found in our DFT code, and keeps it with the hole. Of the charges that stayed at the defect, those given are up to three that HSE06 has lowest as the Fermi level crosses the gap of Si, with the one at its top, and the neutral one of a bare O vacancy. None under −4 was tried, and those over +4 only for some impurities and added protons. The defect's own images are removed by that model too, with static permittivities, and its cell is lined up with the clean stack at the far atoms. Each binding energy is calculated as a difference from the same line in a gas, and put on an absolute scale by the measured O 1s at 539.9 eV in H₂O (as given in Huang, J. Chem. Theory Comput., 20, 7990, 2024). A shift uses no measured value. The valence edge of Si is its bulk's, at the layer's middle in the clean stack, in each functional's own bands, and a crystal's includes spin–orbit coupling. Its distance from this cell's last filled level is our DFT code's, with r²SCAN's for PBEsol. A measurement from the Fermi level is higher by that level's height over the edge. Against measurements, this study's HSE06 values (r²SCAN's at metals) were off on average by 0.32 eV (28.4%) in 55 shifts of atoms at interfaces or defects (with the right sign in 50 of the 51 of 0.3 eV or more), 0.33 eV (12.1%) in 16 shifts between layers (with the right sign in 16 of the 16 of 0.3 eV or more) and 0.42 eV (42% of a typical shift of 1 eV) in 38 lines counted from another element's or from a metal's Fermi level. Our marks are 25% with nine right signs in ten for each of the first two groups, and 0.5 eV for the third. By those, the first misses. Without GeO₂'s values, whose miss led us to change Ge's PAW file, the first group was 0.29 eV (26.6%) off, and the first misses. 49 more measured values have no calculated one. A measured peak's assignment to a bonding is itself often inferred, and some were measured on another shell, as Ga's and Ge's 3d. Of the shifts in the first two groups, O's 12 were 0.50 eV (32.1%) off. As a test of the frozen core, HSE06's shifts between gas molecules were set against all-electron ΔSCF in PySCF: O 1s was, on average over 15 shifts, 0.02 eV (1%) off. Each value is one atom's, in one small model, and atoms of one bonding differ by a few tenths of an eV in a glass. The core is frozen but for the hole."], "members": [{"member": "a vacancy of O (built at O213), 2.8 Å into the amorphous Al₂O₃ from interface 1: O105, 3.2 Å from the defect's centre, with bonds to two Si and one Al", "note": "With the defect in charge +2, 4 bonds beyond the defect's own atoms have formed or broken, so the changes include a rearrangement of the stack. Going by the potential at this atom in our DFT code's HSE06, a cell of twice the area would add -0.17 eV to its line.", "HSE06": 1.58, "r²SCAN": 1.54, "PBEsol": 1.44}, {"member": "a vacancy of O (built at O213), 2.8 Å into the amorphous Al₂O₃ from interface 1: O248, 2.3 Å from the defect's centre, with bonds to three Al", "note": "With the defect in charge +2, 4 bonds beyond the defect's own atoms have formed or broken, so the changes include a rearrangement of the stack.", "HSE06": 1.81, "r²SCAN": 1.75, "PBEsol": 1.63}, {"member": "a vacancy of O (built at O149), 4.3 Å into the amorphous Al₂O₃ from interface 1: O166, 1.4 Å from the defect's centre, with bonds to three Al", "note": "With the defect in charge +2, 18 bonds beyond the defect's own atoms have formed or broken, so the changes include a rearrangement of the stack; the far atoms' levels scatter by up to 0.16 eV about the model of its charge (16% of a shift of 1 eV), so the correction and line-up that all its values share are less sure.", "HSE06": 1.05, "r²SCAN": 1.04, "PBEsol": 0.97}, {"member": "a vacancy of O (built at O149), 4.3 Å into the amorphous Al₂O₃ from interface 1: O248, 4.5 Å from the defect's centre, with bonds to three Al", "note": "With the defect in charge +2, 18 bonds beyond the defect's own atoms have formed or broken, so the changes include a rearrangement of the stack; the far atoms' levels scatter by up to 0.16 eV about the model of its charge (16% of a shift of 1 eV), so the correction and line-up that all its values share are less sure.", "HSE06": 1.12, "r²SCAN": 1.11, "PBEsol": 1.02}, {"member": "a vacancy of O (built at O243), 6.7 Å into the amorphous Al₂O₃ from interface 1: O135, 5.0 Å from the defect's centre, with bonds to three Al", "note": "With the defect in charge +2, Al241 lies 1.4 Å from its own site in the clean stack; 7 bonds beyond the defect's own atoms have formed or broken, so the changes include a rearrangement of the stack."}, {"member": "a vacancy of O (built at O243), 6.7 Å into the amorphous Al₂O₃ from interface 1: O242, 2.3 Å from the defect's centre, with bonds to three Al", "note": "With the defect in charge +2, Al241 lies 1.4 Å from its own site in the clean stack; 7 bonds beyond the defect's own atoms have formed or broken, so the changes include a rearrangement of the stack."}]}]}